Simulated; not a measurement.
{"formula": "Ti2InC", "space_group": "P6_3/mmc", "property": "relaxed structure and formation energy", "method": {"name": "r²SCAN", "program": "dft", "known_error": "On alloys and other crystals with few anions or none in our tests, it missed measured formation enthalpies by 0.05 eV per atom and volumes by 1.5% on average. Its competing phases and elements may have used any of our builds. Put on one zero, their energies agreed within 0.13 meV per atom in nine of ten, but about one magnetic run in fifty ended in another state."}, "notes": ["A learned potential took the relaxation's first steps, and DFT finished it. No distortion of lower symmetry was looked for, except any that an order of spins or orbitals brings, so the crystal may be unstable against one.", "The hull is built from a list of measured and predicted phases of these elements, in the same method. Most of those were relaxed by a learned potential and then loosely by DFT, which in a few left the potential's cell as it was.", "In our tests the cohesive energies of 22 transition metals missed by 0.4 eV per atom on average, and a compound carries its elements' errors in proportion.", "The states at the Fermi level are averaged over about 0.1 eV.", "The formation energy is relative to ω-Ti (lower in r²SCAN than its usual form), tetragonal In and graphite.", "Our list of phases has no other structure of this formula, so none was compared."], "structure": {"cell": {"a": 3.132, "c": 14.138}, "sites": [["Ti", "4f", "1/3", "2/3", 0.5785], ["In", "2c", "1/3", "2/3", 0.25], ["C", "2a", 0, 0, 0]], "relaxed_in": "r²SCAN", "before_relaxation": {"source": "a calculated one from the Materials Project", "space_group": "P6_3/mmc", "cell": {"a": 3.136, "c": 14.131}, "sites": [["Ti", "4f", "1/3", "2/3", 0.5788], ["In", "2c", "1/3", "2/3", 0.25], ["C", "2a", 0, 0, 0]]}}, "values": {"formation_energy_eV_per_atom": -0.794, "energy_above_hull_meV_per_atom": 0, "cohesive_energy_eV_per_atom": 5.64, "band_gap_eV": 0.0, "states_at_fermi_level_per_eV_per_atom": 0.28, "unenhanced_sommerfeld_coefficient_mJ_per_K2_per_mol_of_atoms": 0.66, "density_g_per_cm3": 6.16, "volume_Å3_per_atom": 15.01, "magnetic_order": "none", "dimensions_of_bonding": 3, "is_polar": false, "nearest_neighbours_Å": {"Ti–C": 2.12, "Ti–In": 3.02}, "neighbours": {"Ti": "3 C at 2.12 Å, 9 Ti (3 at 2.86 and 6 at 3.13 Å) and 3 In at 3.02 Å", "In": "6 Ti at 3.02 Å and 6 In at 3.13 Å [anticuboctahedron]", "C": "6 Ti at 2.12 Å [CTi₆ octahedron, angles 85 to 95°]"}, "lowest_mixture_of_other_formulas": [{"formula": "Ti5In2C3", "space_group": "R-3m", "share_of_atoms": 0.833, "formation_energy_eV_per_atom": -0.849, "structure_is_by_analogy": true}, {"formula": "TiIn", "space_group": "P4/mmm", "share_of_atoms": 0.167, "formation_energy_eV_per_atom": -0.263, "structure_is_from": "the Materials Project"}], "energy_above_that_mixture_meV_per_atom": -42}, "measured": ["The measured bulk modulus is 148 GPa, at room temperature, by x-ray diffraction under pressure, on a powder (Manoun et al., Solid State Communications, 2009).", "The measured mean linear thermal expansion is 9.5 × 10⁻⁶/K, from 300 to 1,273 K, on a dense polycrystal (Barsoum et al., Journal of Alloys and Compounds, 2002).", "Measured: band gap 0 eV (a metal, no gap).", "Measured: density 6.2 g/cm³ (theoretical density from lattice parameters).", "Measured: density 6.19 g/cm³ (X-ray diffraction)."], "notes_on_the_results": {"notes": ["Through its 3 C, Ti shares edges with 3 Ti, and corners with 9 Ti (Ti–C–Ti 95 to 180°). That count leaves out In.", "The relaxed crystal is itself among the listed phases, one from the Materials Project, and the Materials Project or the COD lists a sample in its space group.", "No lower state came from starting with parallel spins.", "Its electrons could fill whole bands, but these overlap the next by at least 1.84 eV."]}, "run_times": {"relaxation_and_ground_state": ["r²SCAN single point, 5 runs (8 atoms): from 6 s (128 k-points, spin-polarised) to 12 s (1,024 k-points) on 4 vCPUs, summing to 40 s.", "r²SCAN relaxation (8 atoms, 432 k-points, 5 steps): 9 s on 4 vCPUs (AMD EPYC).", "r²SCAN single point with band energies (8 atoms, 507 k-points, bands at 164 k-points): 11 s on 4 vCPUs (AMD EPYC).", "Together these used 4.0 vCPU-minutes."]}}